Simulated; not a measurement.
{"formula": "Ca3PuS4", "space_group": "P4/mmm", "property": "band gap", "method": {"name": "HSE06, without phonons or spin–orbit coupling", "program": "dft", "known_error": "In our tests HSE06 left no gap in two magnets that are measured to have one of about 1 eV or more."}, "notes": ["The calculation keeps the crystal's symmetry, so it could miss a gap that needs orbitals or charges to order, or atoms to pair.", "The remaining notes are on the crystal's structure and ground state.", "A partly filled 5f shell has several states in r²SCAN, and a calculation can end in one that is up to 0.1 eV per atom above the lowest, with another gap and another ranking of the magnetic orders. In our tests, r²SCAN's volumes for metals with moments on plutonium ran from 6% too small to 10% too large.", "The ground state's moments on plutonium are the spins alone, without the orbital moments that spin–orbit coupling brings. The real moments on plutonium, and their order, may be quite different, and in many such metals they vanish.", "DFT can miss strong correlation in the 5f bands of plutonium, so the real states at the Fermi level may be quite different.", "r²SCAN can give a metal moments that are too large, or that the real one lacks, and can choose the wrong order."], "caution": "The crystal's structure or ground state is in some doubt; see the notes after the results.", "values": {"band_gap_eV": 0.0}, "structure": {"cell": {"a": 4.019, "c": 11.453}, "sites": [["Ca", "1a", 0, 0, 0], ["Ca", "2h", 0.5, 0.5, 0.2484], ["Pu", "1b", 0, 0, 0.5], ["S", "1c", 0.5, 0.5, 0], ["S", "1d", 0.5, 0.5, 0.5], ["S", "2g", 0, 0, 0.2482]], "relaxed_in": "r²SCAN", "starting_structure": "a calculated one from the Alexandria database"}, "ground_state": {"method": "r²SCAN", "program": "dft", "energy_above_hull_meV_per_atom": 28, "band_gap_eV": 0.0, "band_gap_with_spin_orbit_eV": 0.0, "magnetic_order": "antiferromagnetic"}, "notes_on_the_results": {"notes": ["The valence and conduction bands overlap, by at least 0.66 eV.", "The remaining notes are on the crystal's structure and ground state.", "Spin–orbit coupling takes the ground state's density of states at the Fermi level from 0.20 to 0.69 per eV per atom. So large a change may come from a sharp peak, and is then unreliable."]}, "run_times": {"this_property": ["HSE06 single point with band energies (16 atoms, 50 k-points, bands at 8 k-points, spin-polarised): 9.5 min on 16 vCPUs (Intel Xeon).", "HSE06 single point with band energies (16 atoms, 50 k-points, bands at 8 k-points, spin-polarised): 19 min on 32 vCPUs (Intel Xeon).", "PBEsol+U single point, 3 runs (16 atoms, 16 k-points, spin-polarised): 13 to 20 s each on 4 vCPUs (Intel Xeon), summing to 52 s.", "PBEsol+U search for the lowest filling of the orbitals (16 atoms, 16 k-points, spin-polarised, light settings): 4.4 min on 4 vCPUs (Intel Xeon).", "Together these used 13 vCPU-hours."]}}